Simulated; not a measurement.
{"material": "amorphous Ga₀.₅Y₀.₅O₀.₉₁N₀.₃₉ on 4H-SiC", "family": "amorphous insulators on GaN and silicon carbide", "design": {"channel": "4H-SiC", "host": "Ga", "guest": "Y", "share": 0.5, "nitrogen": 0.3}, "what": "one cell of amorphous Ga₀.₅Y₀.₅O₀.₉₁N₀.₃₉", "formula": "Ga25Y25N20O45", "method": "Quenched from the melt with the learned potential PET-MAD, which also gave the vibrations, and relaxed with its cell in r²SCAN (our DFT code). The gap with vibrations is from one snapshot, so its difference from the gap at rest is noisy. A gap is at Γ. It passes over one filled level for every 20 anions, and up to as many empty ones that are spread over fewer than ten atoms. The optical permittivity is from r²SCAN in VASP.", "check_against_measurements": {"summary": "Barriers for holes were compared with 18 photoemission values from three groups, mostly of simple oxides on GaN. A change of insulator within one group's values was 0.63 eV off, against 1.03 eV for predicting no change, but among the metal oxides alone it was hardly better than predicting no change. Barriers for electrons failed the same check (1.6 eV off, no better than no change), and oxynitrides, the interface's own dipole and the other properties are unchecked.", "properties": {"barrier for holes": {"bar": "missed, with an error in a change of 0.63 eV, where 0.5 was allowed and predicting no change gives 1.03", "least_change_taken_as_resolved": "0.65 eV"}}, "failed": {"barrier for electrons": "an error in a change of 1.63 eV, against a bar of 0.50 and 1.60 for predicting no change"}}, "known_limit": "Against 12 measured cases on GaN and SiC, ten of this method's conduction edges were within about 0.8 eV, as often high as low. MgO's was about 3 eV too low, and that of an oxide of Al and Ti 1.5 eV too high. So a change in the barrier for electrons between insulators was no better than predicting none.", "caveats": ["By our own rule, a cell is partly crystallised if its cations' strongest Bragg peak is over half a perfect crystal's. Glassy ones have 0.15 to 0.4 of it, and some lie between.", "The hybrid's gaps of these glasses can miss those of real films by about 2 eV either way. Silica's is 9.9 eV against a measured 8.9 (Afanas'ev and Stesmans, 2000), and MgO's barriers on GaN are 2.3 eV for holes and 0.1 for electrons, against a measured 1.2 and 2.8 (Supardan and colleagues, 2019)."], "quench_ps": 13.8, "partly_crystallised": false, "density_g_cm3": 5.062, "optical_permittivity_zz": 4.295, "gap_ev": {"r2scan": 2.401, "hse06": 3.203, "dielectric_dependent_pbe0": 3.788, "dielectric_dependent_pbe0_with_vibrations": 3.329}, "cations": {"Ga": {"anions_around": 4.04, "median_bond_angstrom": 1.904}, "Y": {"anions_around": 6.08, "median_bond_angstrom": 2.314}}, "largest_force_left_ev_angstrom": 0.019, "structure_from_learned_potential": {"lattice_angstrom": [[11.766, 0.0, 0.0], [0.0, 11.766, 0.0], [0.0, 0.0, 11.766]], "sites_fractional": [["O", 0.263, 0.1553, 0.4834], ["O", 0.5194, 0.2322, 0.2156], ["O", 0.8908, 0.5271, 0.828], ["N", 0.0257, 0.3042, 0.2183], ["Ga", 0.2609, 0.4331, 0.3616], ["O", 0.2891, 0.198, 0.2132], ["O", 0.5895, 0.1266, 0.7387], ["Ga", 0.4947, 0.5223, 0.8857], ["Y", 0.8508, 0.707, 0.3258], ["Ga", 0.3464, 0.6868, 0.3919], ["N", 0.8156, 0.051, 0.8249], ["Ga", 0.8419, 0.9003, 0.7886], ["Y", 0.5595, 0.6275, 0.1569], ["Y", 0.8125, 0.7664, 0.0521], ["Ga", 0.2967, 0.9938, 0.4851], ["O", 0.5021, 0.6779, 0.8507], ["Ga", 0.8335, 0.4924, 0.5121], ["Y", 0.9629, 0.9703, 0.2376], ["Ga", 0.9409, 0.5137, 0.9788], ["Ga", 0.7347, 0.7642, 0.582], ["O", 0.3913, 0.3512, 0.371], ["N", 0.6133, 0.4417, 0.8142], ["O", 0.9612, 0.5172, 0.6101], ["O", 0.0206, 0.1002, 0.6721], ["Ga", 0.1235, 0.7935, 0.4471], ["Y", 0.2519, 0.7438, 0.6887], ["O", 0.1345, 0.0234, 0.2106], ["N", 0.1595, 0.9283, 0.5316], ["O", 0.3264, 0.3469, 0.6137], ["N", 0.5433, 0.2225, 0.5107], ["O", 0.3019, 0.5469, 0.4682], ["Ga", 0.0151, 0.4048, 0.35], ["O", 0.9629, 0.1069, 0.3868], ["Y", 0.218, 0.4734, 0.8815], ["Y", 0.1361, 0.1799, 0.329], ["O", 0.4446, 0.7826, 0.1274], ["Y", 0.3915, 0.3298, 0.0923], ["Y", 0.1086, 0.9963, 0.8167], ["N", 0.8743, 0.3753, 0.416], ["O", 0.7451, 0.8291, 0.8911], ["O", 0.404, 0.8546, 0.736], ["N", 0.7873, 0.15, 0.5638], ["O", 0.9666, 0.8387, 0.4026], ["N", 0.5518, 0.4993, 0.5548], ["Ga", 0.6517, 0.5281, 0.6788], ["Y", 0.2055, 0.1267, 0.0485], ["O", 0.2231, 0.4791, 0.2165], ["Y", 0.5568, 0.8637, 0.2922], ["N", 0.8384, 0.3955, 0.0237], ["N", 0.5296, 0.9663, 0.906], ["Y", 0.6387, 0.2832, 0.6622], ["Y", 0.6273, 0.0466, 0.5139], ["Ga", 0.4496, 0.0405, 0.0197], ["Y", 0.3938, 0.8186, 0.935], ["O", 0.8516, 0.0526, 0.1226], ["Y", 0.1684, 0.2252, 0.6458], ["O", 0.9455, 0.7927, 0.1841], ["O", 0.1868, 0.7508, 0.0583], ["N", 0.3031, 0.9708, 0.0228], ["O", 0.9633, 0.6686, 0.0045], ["Ga", 0.0986, 0.7475, 0.9265], ["Ga", 0.929, 0.4091, 0.7305], ["O", 0.7144, 0.6668, 0.7183], ["Ga", 0.1269, 0.3801, 0.1265], ["O", 0.6871, 0.1635, 0.994], ["O", 0.091, 0.499, 0.027], ["N", 0.6144, 0.8503, 0.5281], ["O", 0.2122, 0.8375, 0.8438], ["N", 0.7572, 0.6326, 0.4799], ["N", 0.384, 0.4905, 0.9848], ["O", 0.9534, 0.551, 0.2761], ["Y", 0.4219, 0.0451, 0.7595], ["O", 0.7443, 0.2427, 0.296], ["Ga", 0.8442, 0.2167, 0.4273], ["Ga", 0.6571, 0.0615, 0.8748], ["Ga", 0.3905, 0.2538, 0.501], ["Y", 0.8153, 0.408, 0.22], ["N", 0.1379, 0.3669, 0.444], ["O", 0.216, 0.3179, 0.0136], ["Ga", 0.6561, 0.7036, 0.8641], ["Y", 0.1472, 0.5026, 0.5873], ["O", 0.1003, 0.3817, 0.7335], ["Ga", 0.4754, 0.8419, 0.5952], ["O", 0.7697, 0.4222, 0.6403], ["Ga", 0.727, 0.4676, 0.9315], ["O", 0.5118, 0.0159, 0.1664], ["O", 0.7012, 0.7602, 0.2119], ["O", 0.3708, 0.9831, 0.3375], ["Ga", 0.8662, 0.1442, 0.7031], ["Y", 0.5798, 0.3352, 0.3573], ["O", 0.6681, 0.006, 0.3386], ["Ga", 0.3988, 0.493, 0.5925], ["O", 0.051, 0.1044, 0.9494], ["N", 0.8652, 0.8418, 0.6408], ["Y", 0.8765, 0.1797, 0.9725], ["O", 0.8792, 0.2752, 0.7901], ["O", 0.4315, 0.0025, 0.5691], ["Y", 0.9677, 0.9751, 0.5335], ["O", 0.3553, 0.7639, 0.5318], ["Y", 0.2747, 0.8732, 0.1819], ["O", 0.119, 0.6321, 0.8142], ["O", 0.3048, 0.5554, 0.7052], ["O", 0.2474, 0.1117, 0.7598], ["Ga", 0.6042, 0.5882, 0.4166], ["Y", 0.956, 0.681, 0.7149], ["Ga", 0.4174, 0.1137, 0.2525], ["N", 0.2055, 0.7348, 0.3216], ["N", 0.4959, 0.6804, 0.3397], ["O", 0.4015, 0.1865, 0.9881], ["Y", 0.6807, 0.112, 0.1781], ["O", 0.9875, 0.8398, 0.8439], ["N", 0.69, 0.614, 0.9971], ["N", 0.6523, 0.4963, 0.2794], ["O", 0.1037, 0.6919, 0.5765], ["Y", 0.0978, 0.6428, 0.1771]]}, "structure_after_r2scan": {"lattice_angstrom": [[11.62, 0.197, -0.167], [0.197, 11.91, 0.25], [-0.167, 0.25, 11.783]], "sites_fractional": [["O", 0.2647, 0.1555, 0.4814], ["O", 0.5174, 0.2311, 0.2176], ["O", 0.9137, 0.5329, 0.8204], ["N", 0.0173, 0.3095, 0.2346], ["Ga", 0.2563, 0.4356, 0.3689], ["O", 0.2825, 0.1937, 0.2244], ["O", 0.5888, 0.1392, 0.7386], ["Ga", 0.4618, 0.5204, 0.862], ["Y", 0.8506, 0.7078, 0.3292], ["Ga", 0.3475, 0.6856, 0.3965], ["N", 0.8157, 0.0467, 0.8257], ["Ga", 0.8411, 0.897, 0.7867], ["Y", 0.5578, 0.6331, 0.1559], ["Y", 0.8051, 0.7698, 0.0497], ["Ga", 0.2999, 0.9948, 0.4742], ["O", 0.484, 0.6781, 0.8592], ["Ga", 0.8354, 0.4924, 0.5167], ["Y", 0.9601, 0.9645, 0.2432], ["Ga", 0.926, 0.5254, 0.9767], ["Ga", 0.7324, 0.7588, 0.5788], ["O", 0.3901, 0.3536, 0.3647], ["N", 0.6007, 0.4467, 0.8156], ["O", 0.9691, 0.5241, 0.6052], ["O", 0.0282, 0.0926, 0.6739], ["Ga", 0.1286, 0.7963, 0.448], ["Y", 0.2832, 0.7262, 0.7064], ["O", 0.1291, 0.0237, 0.2111], ["N", 0.1563, 0.9415, 0.5015], ["O", 0.3359, 0.3356, 0.6102], ["N", 0.5484, 0.2133, 0.5], ["O", 0.3069, 0.5439, 0.4739], ["Ga", 0.0105, 0.406, 0.3634], ["O", 0.9574, 0.1032, 0.3873], ["Y", 0.2036, 0.4626, 0.8961], ["Y", 0.1298, 0.1704, 0.3329], ["O", 0.4422, 0.789, 0.1258], ["Y", 0.3777, 0.3367, 0.1088], ["Y", 0.1278, 0.996, 0.8308], ["N", 0.8675, 0.3741, 0.4241], ["O", 0.7371, 0.8237, 0.8798], ["O", 0.4186, 0.8582, 0.7299], ["N", 0.7907, 0.1482, 0.5654], ["O", 0.962, 0.8357, 0.4081], ["N", 0.5633, 0.4781, 0.5499], ["Ga", 0.6508, 0.5225, 0.6809], ["Y", 0.198, 0.1332, 0.0577], ["O", 0.2159, 0.4797, 0.2216], ["Y", 0.5591, 0.8633, 0.2943], ["N", 0.8326, 0.4004, 0.0212], ["N", 0.5277, 0.9793, 0.9072], ["Y", 0.6462, 0.2809, 0.6463], ["Y", 0.6382, 0.0414, 0.5039], ["Ga", 0.4402, 0.0515, 0.0141], ["Y", 0.4027, 0.8333, 0.9376], ["O", 0.8524, 0.0538, 0.1221], ["Y", 0.1693, 0.225, 0.6422], ["O", 0.9417, 0.7908, 0.1854], ["O", 0.1766, 0.7589, 0.0632], ["N", 0.2935, 0.9776, 0.0155], ["O", 0.9561, 0.6788, 0.9942], ["Ga", 0.1032, 0.7474, 0.9242], ["Ga", 0.9336, 0.41, 0.7336], ["O", 0.6857, 0.668, 0.7112], ["Ga", 0.1114, 0.3866, 0.1399], ["O", 0.6854, 0.1679, 0.9897], ["O", 0.0772, 0.506, 0.037], ["N", 0.614, 0.8491, 0.511], ["O", 0.2266, 0.83, 0.8441], ["N", 0.7547, 0.6305, 0.4799], ["N", 0.3748, 0.4811, 0.9825], ["O", 0.9505, 0.5525, 0.2817], ["Y", 0.431, 0.0456, 0.7416], ["O", 0.7458, 0.2444, 0.2912], ["Ga", 0.844, 0.2168, 0.4271], ["Ga", 0.6569, 0.0687, 0.8743], ["Ga", 0.3928, 0.2481, 0.4924], ["Y", 0.8159, 0.4094, 0.219], ["N", 0.1386, 0.3731, 0.4576], ["O", 0.1974, 0.3214, 0.0299], ["Ga", 0.6447, 0.6995, 0.8598], ["Y", 0.156, 0.5033, 0.5939], ["O", 0.1085, 0.3789, 0.735], ["Ga", 0.4793, 0.8428, 0.5861], ["O", 0.7793, 0.4246, 0.651], ["Ga", 0.7036, 0.4673, 0.9417], ["O", 0.5128, 0.0189, 0.1608], ["O", 0.698, 0.7589, 0.2105], ["O", 0.3758, 0.9781, 0.3311], ["Ga", 0.8748, 0.1404, 0.707], ["Y", 0.5809, 0.335, 0.3517], ["O", 0.6803, 0.0016, 0.332], ["Ga", 0.4105, 0.4744, 0.5902], ["O", 0.0514, 0.1074, 0.9475], ["N", 0.8601, 0.8375, 0.6405], ["Y", 0.8754, 0.1777, 0.9686], ["O", 0.8906, 0.2706, 0.7881], ["O", 0.4383, 0.002, 0.5566], ["Y", 0.969, 0.9741, 0.5362], ["O", 0.3578, 0.76, 0.5357], ["Y", 0.2707, 0.8724, 0.1786], ["O", 0.1362, 0.6321, 0.8202], ["O", 0.3392, 0.5373, 0.7175], ["O", 0.2567, 0.1086, 0.7548], ["Ga", 0.606, 0.5816, 0.414], ["Y", 0.9736, 0.684, 0.7108], ["Ga", 0.4187, 0.111, 0.2486], ["N", 0.2036, 0.735, 0.3222], ["N", 0.4943, 0.68, 0.3389], ["O", 0.3859, 0.196, 0.0075], ["Y", 0.6802, 0.1158, 0.1748], ["O", 0.9992, 0.8462, 0.8341], ["N", 0.69, 0.6173, 0.9988], ["N", 0.6501, 0.4961, 0.2762], ["O", 0.1234, 0.6977, 0.5874], ["Y", 0.0915, 0.6471, 0.1792]]}, "run_times": ["r²SCAN and HSE06 on the channel's crystal in our DFT code (8 atoms): 8 s on 16 vCPUs (Intel Xeon).", "melt, quench and vibrations of the glass with PET-MAD, 6 runs (115 atoms): 844 to 1,939 s each on 4 vCPUs (AMD EPYC, Intel Xeon).", "r²SCAN relaxation of the glass in our DFT code, 6 runs (115 atoms): 233 to 443 s each on 16 vCPUs (Intel Xeon).", "levels of the glass in our DFT code, once with HSE06 and twice with dielectric-dependent PBE0, 6 runs (115 atoms): 599 to 1,135 s each on 16 vCPUs (Intel Xeon).", "melt and quench of the insulator on the channel with PET-MAD, 10 runs (289 atoms): 1,073 to 1,561 s each on 16 vCPUs (AMD EPYC).", "r²SCAN relaxation of the stack in our DFT code, 10 runs (385 atoms): 336 to 670 s each on 16 vCPUs (Intel Xeon)."]}